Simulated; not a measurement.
{"reaction": "ScCp2Cl → ScCp2 + Cl", "what": "Loss of Cl from chlorobis(cyclopentadienyl)scandium as a radical, in the gas", "ligands": {"Cp": "cyclopentadienyl"}, "about": "Each species is calculated as one uncharged molecule in vacuum, in its lowest form found, whatever its form in a real solid, liquid or vapour. Molecules are chosen to fill series, and some have never been made.", "series": ["Loss of Cl from MCp2Cl as a radical, in the gas", "Loss of X from ScCp2X as a radical, in the gas"], "method": {"program": "The DFT code, in Gaussian basis sets, with all electrons and scalar relativity (X2C).", "structures": "Shapes, conformers and spins were searched with the learned potential OrbMol-v2. The lowest few of each spin were then relaxed in PBE0-D3(BJ), which also gave the harmonic vibrations. That used x2c-TZVPPall on C and H, and the energies' basis on other atoms.", "energies": "Single points on those structures, each with a search for lower electronic states, in x2c-TZVPPall (quadruple zeta from K on) with added diffuse functions, and with no counterpoise correction. Open shells are unrestricted, and so is a singlet where that lowers it. Each species has the spin that is lowest in ωB97M-V, which is the main method. ωB97M(2) is a double hybrid. Its second-order term can fail badly for a partly filled d shell, above all in the first row.", "CCSD(T)": "On restricted Hartree–Fock orbitals, in x2c-TZVPPall, plus MP2's change on going to x2c-QZVPPall with added diffuse functions. Hf to Hg instead have cc-pwCVTZ-PP and cc-pwCVQZ-PP, with core potentials. The valence is correlated, with any shells just under it, and the rest is frozen. It isn't extrapolated to a complete basis.", "thermal_terms": "An ideal gas at 1 bar, of rigid rotors with PBE0-D3(BJ)'s unscaled harmonic vibrations. The entropy of modes under about 100 cm⁻¹ is damped by Grimme's formula. Only one conformer counts, so entropies and free energies of floppy molecules are rough. All the methods share these terms, and the spin–orbit shift.", "charges_and_bond_orders": "Intrinsic charges and spin populations come from the DFT code's own form of intrinsic atomic orbitals, and bond orders are Wiberg–Mayer indices in similar orbitals.", "spin_orbit_coupling": "Only degenerate radicals' first-order lowering is counted, from their PBE0 orbitals, or for a free atom from the DFT code's built-in PBE atom."}, "check_against_measurements": "This reaction counts as unchecked, as the check had too few cases like it. On 30 measured transition metals' bond enthalpies (nearly all to F, Cl or methyl, and none of them to Zr or Hf), ωB97M-V is off by a mean of 18 kJ/mol (4.8%), and passes the marks that were set beforehand.", "check_of_the_search": "Of 139 random reactions that were searched again, with 2.5 times the effort and other random starts, 0 of 263 species and 2 of 32 saddles came out over 4 kJ/mol lower. The largest fall in a barrier was 41 kJ/mol (13%). The reaction enthalpies moved by a mean of 0.1 kJ/mol (0.04%). That leaves out 1 whose repeat hadn't ended.", "products_less_reactants": {"enthalpy_at_298_K_kJ_per_mol": {"ωB97M-V": 484.4, "PBE0-D3(BJ)": 480.7, "r²SCAN-D4": 491.7, "ωB97M(2)": 496.0, "CCSD(T)": 494.5}, "agreement": "The 5 values agree on its sign. They span 15 kJ/mol, or 3% of ωB97M-V's.", "its_parts_kJ_per_mol": {"ωB97M-V electronic energy": 495.8, "spin–orbit shift": -4.2, "PBE0-D3(BJ) zero-point energy": -11.6, "heating to 298 K": 4.4}, "PBE0-D3(BJ)_entropy_at_298_K_J_per_mol_K": 143, "ωB97M-V_Gibbs_energy_at_1_bar_kJ_per_mol": {"298 K": 442, "500 K": 414, "700 K": 386}, "D3(BJ)_dispersion's_part_of_PBE0's_value_kJ_per_mol": 14.7}, "the_broken_bond_in_PBE0-D3(BJ)": {"ligand": "Cl", "distances_Å": {"Sc–Cl": 2.364}, "bond_order": 0.77, "relaxed_force_constant_N_per_m": 154, "ligand's_intrinsic_charge_e": -0.52, "ligand's_Bader_charge_e": -0.74, "electronic_energy_to_part_the_unrelaxed_fragments_kJ_per_mol": 512, "their_relaxation_afterwards_kJ_per_mol": {"the rest": -20, "the ligand": 0}}, "ceilings_on_the_rate": {"method": "A rough ceiling, as no path was searched: the equilibrium constant, times the rate at which the two products would rejoin if every collision of hard spheres 5 Å across did so, and at most kT/h. A barrier to rejoining, a change of spin or the need to line up makes the real rate lower, perhaps by powers of ten. It's the forward rate alone, in the high-pressure limit, so a small molecule at a reactor's pressure can be far slower, and a surface far faster. The rates aren't checked against measurements, and an error of 10 kJ/mol changes one 8-fold at 300 °C. The methods share their entropies, whose error can be tenfold too, and isn't in the spread.", "200 °C": {"log10_of_the_rate_per_s": {"ωB97M-V": -36.2, "PBE0-D3(BJ)": -35.8, "r²SCAN-D4": -37.0, "ωB97M(2)": -37.5, "CCSD(T)": -37.3}, "spread_across_methods_in_powers_of_ten": 1.7, "in_ωB97M-V": {"set_by": "the products' parting", "ΔH_kJ_per_mol": 485, "log10_of_the_prefactor_of_exp(−ΔH/RT)_per_s": 17.3}}, "300 °C": {"log10_of_the_rate_per_s": {"ωB97M-V": -27.0, "PBE0-D3(BJ)": -26.6, "r²SCAN-D4": -27.6, "ωB97M(2)": -28.0, "CCSD(T)": -27.9}, "spread_across_methods_in_powers_of_ten": 1.4, "in_ωB97M-V": {"set_by": "the products' parting", "ΔH_kJ_per_mol": 486, "log10_of_the_prefactor_of_exp(−ΔH/RT)_per_s": 17.3}}, "400 °C": {"log10_of_the_rate_per_s": {"ωB97M-V": -20.5, "PBE0-D3(BJ)": -20.2, "r²SCAN-D4": -21.0, "ωB97M(2)": -21.4, "CCSD(T)": -21.2}, "spread_across_methods_in_powers_of_ten": 1.2, "in_ωB97M-V": {"set_by": "the products' parting", "ΔH_kJ_per_mol": 486, "log10_of_the_prefactor_of_exp(−ΔH/RT)_per_s": 17.2}}}, "species": [{"species": "ScCp2Cl", "name": "chlorobis(cyclopentadienyl)scandium", "formula": "C10H10ClSc", "spin": "singlet", "starts_relaxed": {"by the learned potential": 32, "by DFT, until clearly higher": 1}, "in_PBE0-D3(BJ)": {"bonds_to_the_centre": [{"ligand": "Cp", "count": 2, "binds": "by 5 of its 5 possible donor atoms", "distances_Å": {"Sc–C": [2.453, 2.454, 2.454, 2.454, 2.468]}, "sum_of_those_bonds'_orders": 1.09, "ligand's_intrinsic_charge_e": -0.38}, {"ligand": "Cl", "count": 1, "distances_Å": {"Sc–Cl": 2.364}, "bond_order": 0.77, "relaxed_force_constant_N_per_m": 154, "ligand's_intrinsic_charge_e": -0.52}], "angles_degrees": {"Cl–Sc–Cp": [112, 113], "Cp–Sc–Cp": [135]}, "centre's_charge_e": {"intrinsic": 1.29, "Bader": 1.85}, "dipole_moment_D": 3.43, "highest_filled_level_eV": -6.55, "orbital_gap_eV": 4.78, "zero_point_energy_kJ_per_mol": 446.6, "entropy_at_298_K_J_per_mol_K": 444, "strongest_harmonic_infrared_bands_[cm⁻¹,km/mol]": [[277, 13], [404, 64], [416, 60], [814, 375], [1042, 60]], "atoms_Å": "Sc 0.000 0.000 0.000; C 1.011 1.731 1.415; C 2.062 0.886 0.993; C 1.855 -0.383 1.561; C 0.675 -0.327 2.336; C 0.164 0.984 2.257; H 0.888 2.772 1.153; H 2.864 1.150 0.320; H 2.471 -1.253 1.396; H 0.248 -1.140 2.904; H -0.729 1.347 2.741; C -1.824 0.974 -1.327; C -2.166 1.153 0.031; C -2.377 -0.120 0.597; C -2.165 -1.084 -0.413; C -1.834 -0.407 -1.603; H -1.593 1.758 -2.034; H -2.250 2.099 0.545; H -2.652 -0.323 1.620; H -2.242 -2.155 -0.297; H -1.577 -0.867 -2.543; Cl 1.338 -0.981 -1.684"}}, {"species": "ScCp2", "name": "bis(cyclopentadienyl)scandium", "formula": "C10H10Sc", "spin": "doublet", "⟨S²⟩_in_ωB97M-V": 0.751, "starts_relaxed": {"by the learned potential": 32, "by DFT, until clearly higher": 2}, "in_PBE0-D3(BJ)": {"bonds_to_the_centre": [{"ligand": "Cp", "count": 2, "binds": "by 5 of its 5 possible donor atoms", "distances_Å": {"Sc–C": [2.399, 2.401, 2.453, 2.457, 2.49]}, "sum_of_those_bonds'_orders": 1.05, "ligand's_intrinsic_charge_e": -0.58}], "angles_degrees": {"Cp–Sc–Cp": [179]}, "centre's_charge_e": {"intrinsic": 1.16, "Bader": 1.52}, "centre's_intrinsic_spin_population": 0.86, "dipole_moment_D": 0.36, "highest_filled_level_eV": -3.63, "orbital_gap_eV": 2.68, "zero_point_energy_kJ_per_mol": 435.0, "entropy_at_298_K_J_per_mol_K": 422, "strongest_harmonic_infrared_bands_[cm⁻¹,km/mol]": [[394, 21], [748, 80], [790, 176], [1004, 65], [1029, 53]], "atoms_Å": "Sc 0.000 0.000 0.000; C -1.691 0.811 1.496; C -2.271 -0.244 0.739; C -1.635 -1.451 1.122; C -0.672 -1.145 2.106; C -0.701 0.245 2.338; H -1.988 1.849 1.474; H -3.087 -0.151 0.038; H -1.858 -2.436 0.740; H -0.018 -1.855 2.593; H -0.088 0.781 3.047; C 0.988 1.532 -1.558; C 2.082 0.999 -0.831; C 2.183 -0.373 -1.136; C 1.160 -0.701 -2.049; C 0.415 0.475 -2.316; H 0.682 2.568 -1.576; H 2.735 1.550 -0.170; H 2.915 -1.058 -0.733; H 0.986 -1.676 -2.480; H -0.405 0.562 -3.012"}}, {"species": "Cl", "name": "chlorine atom", "formula": "Cl", "smiles": "[Cl]", "spin": "doublet", "⟨S²⟩_in_ωB97M-V": 0.752}], "run_times": ["search over shapes, conformers and spins, with the learned potential OrbMol-v2, 2 runs (21 to 22 atoms): 83 to 121 s each on 4 vCPUs (AMD EPYC).", "PBE0-D3(BJ) relaxations and vibrations, in the DFT code, 2 runs (21 to 22 atoms): 305 to 555 s each on 8 vCPUs (AMD EPYC).", "single points in four functionals, with PBE0's charges and bond orders, in the DFT code, 2 runs (21 to 22 atoms): 280 to 391 s each on 8 vCPUs (AMD EPYC).", "PBE0-D3(BJ) relaxations and vibrations, in the DFT code (1 atoms): 5 s on 4 vCPUs (Intel Xeon).", "single points in four functionals, with PBE0's charges and bond orders, in the DFT code (1 atoms): 7 s on 4 vCPUs (Intel Xeon).", "CCSD(T) in a triple-zeta basis, and MP2 in a quadruple-zeta one, in the DFT code, 2 runs (21 to 22 atoms): 30 to 139 s each on one H200.", "CCSD(T) in a triple-zeta basis, and MP2 in a quadruple-zeta one, in the DFT code (1 atoms): 4 s on 4 vCPUs (AMD EPYC).", "PBE0-D3(BJ) single points of the two unrelaxed fragments, in the DFT code (21 atoms): 41 s on 8 vCPUs (AMD EPYC)."]}